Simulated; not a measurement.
{"formula": "UBi2", "space_group": "P4/nmm", "property": "phonon-limited electrical resistivity", "method": {"name": "An attempt at harmonic phonons and their coupling to each spin's electrons by linear response in PBEsol, without spin–orbit coupling, and then at the Boltzmann equation with the spins held as they came out, whose result our own script scales to the converged plasma energies", "program": "dft"}, "notes": ["Magnons and disorder of the spins are left out. They add to the resistivity and mix the two spins' currents, the more so the nearer the ordering temperature is, which isn't calculated here. PBEsol treats the f electrons of U as ordinary band electrons, which is wrong where they are nearly localised. Spin–orbit coupling, which mixes the spins, is left out too, and may matter with U and Bi.", "The second relaxation and the linear response have no dispersion forces.", "These numbers are for spins that are held in order, which can itself make directions differ. If the real crystal orders only below 300 K, or not at all, then at 300 K its current isn't polarised, and any disordered moments may scatter more than the phonons do.", "It's in PBEsol since we don't run r²SCAN's linear response on magnets.", "The remaining notes are on the crystal's structure and ground state.", "A partly filled 5f shell has several states in r²SCAN, and a calculation can end in one that is up to 0.1 eV per atom above the lowest, with another gap and another ranking of the magnetic orders. In our tests, r²SCAN's volumes for metals with moments on uranium ran from 4% too small to 7% too large.", "DFT can miss strong correlation in the 5f bands of uranium, so the real states at the Fermi level may be quite different.", "r²SCAN+rVV10 can give a metal moments that are too large, or that the real one lacks, and can choose the wrong order."], "caution": "Some of these results are doubtful; see the notes after them.", "structure": {"origin_choice": 2, "cell": {"a": 4.475, "c": 9.093}, "sites": [["U", "2c", 0.25, 0.25, 0.2848], ["Bi", "2a", 0.75, 0.25, 0], ["Bi", "2c", 0.25, 0.25, 0.6431]], "relaxed_in": "r²SCAN+rVV10", "starting_structure": "a measured one from the Crystallography Open Database"}, "values": {"resistivity_300K_microohm_cm": null}, "measured": ["The measured Néel temperature is 183 K (quoted by Brubaker et al., arXiv:2002.00028, 2020)."], "ground_state": {"method": "r²SCAN+rVV10", "program": "dft", "energy_above_hull_meV_per_atom": 0, "magnetic_order": "antiferromagnetic"}, "notes_on_the_results": {"notes": ["No value is given. It is a semimetal or a poor metal, with a plasma energy of 0.88 eV and 3.39 states per eV per atom in PBEsol for both spins together, whose few or slow carriers depend too much on the functional and the mesh.", "Its Fermi surface has features that are too fine for the mesh. The run's numbers follow all the same. They may be far off.", "The DFT code relaxed the crystal again in PBEsol, starting from the ground state's magnetic order, where its volume is 5.6% smaller and its cell's proportions change by 2%. The moments within its atoms' spheres are 14% below the ground state's. Linear response gave its harmonic phonons and their coupling to each spin's electrons, on a mesh that stands for a supercell 12 Å wide.", "With the spins held as they came out, the Boltzmann equation gives a perfect crystal 208 μΩ cm from phonons at 300 K, as the inverse of its mean conductivity. Its principal values are 150, 163 and 632. The mean free path, weighted by the current, is 2.38 nm. That is so short that a real crystal's resistivity would begin to saturate.", "Carriers, in PBEsol: those of each spin have a plasma energy of 0.62 eV and 1.69 states per eV per atom, with λ = 0.18 and λ_tr = 0.22. λ_tr counts each collision by how much it turns the current.", "The two spins conduct alike along every direction, so the current isn't polarised.", "By Drude's formula, the resistivity is scaled from the plasma energies on the Fermi surface's mesh to the converged ones. On half as many points along each axis of that mesh, it differs by up to 53%. For a spin that carries much of the current, the density of states on the mesh for the Fermi surface is 10% above the converged one, so λ is probably about as much too high. The phonons' own mesh wasn't refined. At q = (0, 0, 0.5), q = (0, 0.25, 0), q = (0, 0.25, −0.5), q = (0.51, 0, 0.5), q = (0.51, 0.25, 0) and q = (0.51, 0.25, −0.5) in the reciprocal axes of the cell that is given, where a distortion would double the magnetic cell, the phonons are merely interpolated, so an instability there could be missed.", "The remaining notes are on the crystal's structure and ground state.", "The ground state's moments on uranium are the spins alone, without the orbital moments that spin–orbit coupling brings. The real moments on uranium, and their order, may be quite different, and in many such metals they vanish.", "In its magnetic order, a distortion strains the crystal by up to 1.7% and shifts atoms by up to 0.02 Å, which is averaged out in the structure that is given."], "on_the_method": {"known_error": "It leaves out magnons and disorder of the spins, and in our tests it gave 0.24 to 0.79 times the measured resistivities of seven magnets that are ordered at 300 K, and Fe's current a polarisation of 21%, against 77% measured in a film (arXiv:2412.20531), but no crystal in those tests has f electrons among its bands. Those runs had passed the checks that this one failed."}}, "run_times": {"this_property": ["PBEsol single point (12 atoms, 24 k-points, spin-polarised): 17 s on 4 vCPUs (Intel Xeon).", "PBEsol single point (12 atoms, 252 k-points, spin-polarised): 29 s on 16 vCPUs (Intel Xeon).", "PBEsol relaxation (12 atoms, 108 k-points, spin-polarised, 6 steps): 94 s on 16 vCPUs (AMD EPYC).", "PBEsol DFPT electron–phonon coupling with its ground state and Boltzmann resistivity (12 atoms, 108 k-points, 4-point q-mesh, 2,048-point fine k- and q-mesh, spin-polarised): 2.7 h on 60 vCPUs (Intel Xeon).", "Together these used 160 vCPU-hours."]}}